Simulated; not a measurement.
{"formula": "DyNi2Ga3", "space_group": "P6/mmm", "property": "dilute substitutional solute", "of": {"solute": "Cu"}, "method": {"name": "r²SCAN supercell, relaxed in a fixed cell and corrected for its strain", "program": "our DFT code", "known_error": "In pure non-magnetic metals, plain r²SCAN missed 22 measured heats of solution by 0.13 eV on average and up to 0.5, 32 changes of volume by 0.6 Å³ and up to 3.8, with transition metals' the worst, and 18 bindings with a vacancy by 0.07 eV and up to 0.2, and all three heats at saturation were 0.3 to 0.7 eV too high; no compound was checked."}, "notes": ["One atom of Cu took the place of one of Ga or Ni or Dy in a supercell of 54 atoms that repeats every 9.8 Å, and the atoms were relaxed in the fixed cell. Each of five unlike sites was calculated.", "An element's sites are numbered in the order in which the structure lists them.", "The remaining notes are on the crystal's structure and ground state.", "Dy is calculated as trivalent, with its 4f electrons held in the core, so their moment and levels are left out. Its PAW file is pslibrary's, regenerated with an added f projector that was set by agreement with VASP."], "structure": {"cell": {"a": 8.911, "c": 4.023}, "sites": [["Dy", "1a", 0, 0, 0], ["Dy", "2d", "1/3", "2/3", 0.5], ["Ni", "6l", 0.1827, 0.3654, 0], ["Ga", "3f", 0.5, 0, 0], ["Ga", "6k", 0.2925, 0, 0.5]], "relaxed_in": "r²SCAN", "starting_structure": "a calculated one from the Materials Project"}, "values": {"replaces": "Ga", "site": ["Ga", "6k", 0.2925, 0, 0.5], "heat_of_solution_from_its_element_eV": -0.18, "chemical_potential_of_the_replaced_atom_for_that_heat_from_its_element_eV": -0.51, "heat_of_solution_at_saturation_eV": -0.18, "change_of_volume_Å3_per_solute_atom": -2.9}, "ground_state": {"method": "r²SCAN", "program": "our DFT code", "energy_above_hull_meV_per_atom": 7, "magnetic_order_without_4f_moments": "none"}, "notes_on_the_results": {"notes": ["Its heat of solution on Ga2 is −0.18 eV, counted from fcc Cu (space group Fm-3m), so dissolving it gives off heat. That is for the growth of the host that favours the solute most, with a chemical potential, counted from the element at 0 K, of −0.51 eV for Ga, in equilibrium with solid Ni₂Ga₃ from the Materials Project, solid Dy₂Ni₃Ga₅ from Alexandria and solid DyNi₃Ga₂ from the Materials Project. The heat would be 0.16 eV on Ga1, 0.34 eV on Ni, 0.84 eV on Dy1 and 1.87 eV on Dy2, in the growth that favours each. None of the compounds of Cu that were calculated would form first in that growth, so the heat at saturation is the same. With little or no cost even then, it may dissolve far beyond the dilute limit, or form a compound that isn't listed.", "With the Cu on Ga2, relaxing moves the nearest atoms: 4 Ni by 0.05 Å outwards; 4 Ga by 0.09 Å inwards. The Cu stays on the site, and as nearest neighbours has 4 Ni at 2.51 Å and 4 Ga at 2.51 to 2.66 Å. By the cell's stress and the host's bulk modulus, each atom of Cu would shrink the crystal by 2.9 Å³, or 19% of a mean atom's volume. The Cu has next to no moment.", "On Ga1 the Cu would change the volume by −2.7 Å³, and has 4 Ni at 2.51 Å and 4 Ga at 2.62 Å. On Ni it would change the volume by +2.8 Å³, and has 6 Ga at 2.49 Å, 2 Ni at 2.83 Å and 1 Dy at 2.91 Å. On Dy1 it would change the volume by −9.1 Å³, and has 6 Ni at 2.68 Å and 12 Ga at 3.29 Å. On Dy2 it would change the volume by −2.7 Å³, ends 1.21 Å off the site, and has 3 Ni at 2.49 Å, 3 Ga at 2.70 Å and 1 Dy at 2.89 Å.", "No site between the atoms was calculated. Each cell was relaxed again after the Cu had been pushed 0.3 Å off its place, so that no symmetry could hold it. That lowered the cell's energy by 0.44 eV for the lone Cu on Dy2, and the results above are for that form. A lower form may still have been missed. Zero-point motion and the entropy of vibrations are left out. The 4f electrons of Dy are held in the core, so their moments are left out, and their number can't change."]}, "run_times": {"this_property": ["Choice of a supercell: 2 s on 16 vCPUs (AMD EPYC).", "Our DFT code, r²SCAN single point, 15 runs: from 59 s (54 atoms, 3×3×3 k-mesh, spin-polarised) to 13 min (54 atoms, 176 k-points) on 16 vCPUs (Intel Xeon), summing to 49 min.", "Our DFT code, r²SCAN relaxation in a fixed cell, 16 runs (54 atoms, 3×3×3 k-mesh): from 21 s (4 steps) to 4.0 min (6 steps) on 16 vCPUs (Intel Xeon), summing to 26 min.", "Together these used 20 vCPU-hours.", "Its runs, timed or not, include those on the perfect crystal, but not any shared ones behind its elements' energies and its competing phases."]}}